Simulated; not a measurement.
{"formula": "YF3", "space_group": "Pnma", "property": "relaxed structure and ground state", "method": {"name": "rev-vdW-DF2", "program": "VASP 6.6.1", "in_general": "The crystal is relaxed with density functional theory in VASP, a plane-wave PAW code, using rev-vdW-DF2, a nonlocal van der Waals functional, with spin. DFT starts from a learned potential's guess (PET-MAD or PET-OMat) where that lies near the starting structure, and from the starting structure too where the guess goes far. A few collinear magnetic orders are tried wherever a moment survives, and the relaxation keeps the starting symmetry unless such an order lowers it. All this is at 0 K, for perfectly ordered crystals, without zero-point energy, spin–orbit coupling or a Hubbard U. VASP gives the energies, forces and stresses, and our own optimiser moves the atoms and the cell, with the stress corrected for the finite cutoff."}, "values": {"volume_Å3_per_atom": 12.08, "density_g_per_cm3": 5.02, "formation_energy_eV_per_atom": -4.292, "band_gap_eV": 7.85, "least_direct_gap_eV": 7.85, "magnetic_order": "none"}, "structure": {"cell": {"a": 6.362, "b": 6.886, "c": 4.41}, "sites": [["Y", "4c", 0.1312, 0.25, 0.0597], ["F", "4c", 0.4769, 0.25, 0.9093], ["F", "8d", 0.1655, 0.563, 0.877]], "relaxed_in": "rev-vdW-DF2", "starting_structure": "a measured one from the Crystallography Open Database", "before_relaxation": {"space_group": "Pnma", "cell": {"a": 6.353, "b": 6.85, "c": 4.393}, "sites": [["Y", "4c", 0.134, 0.25, 0.059], ["F", "4c", 0.472, 0.25, 0.899], ["F", "8d", 0.165, 0.56, 0.863]]}}, "measured": ["Measured at an unlisted temperature: a = 6.353 Å, b = 6.850 Å and c = 4.393 Å (Zalkin and Templeton, Journal of the American Chemical Society 75, 2453, 1953; COD 4124705). The relaxed volume is 1.1% larger. In the measured cell, the relaxed fractional coordinates put every atom within 0.07 Å of its measured place."], "notes_on_the_results": {"notes": ["Relaxed YF₃: space group Pnma, 16 atoms in the primitive cell, 12.08 Å³ per atom, 5.02 g/cm³", "Neighbours: Y has 9 F at 2.29 to 2.54 Å. F1 has 3 Y (1 at 2.29, 1 at 2.30 and 1 at 2.54 Å). F2 has 3 Y (2 at 2.30 and 1 at 2.31 Å). The shortest Y–Y distance is 3.60 Å.", "Formation energy: −4.292 eV per atom, from hcp Y (space group P6_3/mmc) and F₂ molecules.", "Magnetism: no moments survive from a start with parallel spins.", "Band gap (rev-vdW-DF2): 7.85 eV, direct, at a point near k = (0, 0, 0.48). The conduction bands are as low at Γ, to within 0.01 eV. Here k is in the reciprocal axes of the conventional cell."]}, "run_times": {"this_calculation": ["VASP, rev-vdW-DF2 single point, 2 runs (16 atoms): 66 s (24 k-points, spin-polarised, light settings) and 93 s (120 k-points) on 32 vCPUs (AMD EPYC).", "The learned potential PET-OMat, finite-difference Hessian to precondition DFT's relaxation (16 atoms): 10 s on 4 vCPUs (AMD EPYC).", "VASP, rev-vdW-DF2 relaxation (16 atoms, 24 k-points, 9 steps): 4.9 min on 32 vCPUs (AMD EPYC).", "VASP, rev-vdW-DF2 single point with band energies (16 atoms, 48 k-points, bands at 131 k-points): 2.9 min on 32 vCPUs (AMD EPYC).", "Together these used 5.5 vCPU-hours."]}}